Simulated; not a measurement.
{"formula": "WMo3Te4S4", "space_group": "P-6m2", "property": "plasma frequency and Fermi velocity", "method": {"name": "r²SCAN+rVV10", "program": "The DFT code and BoltzTraP2 26.3.1", "known_error": "In our tests on 28 metals, its plasma frequencies missed the measured ones by 13% in the median and were mostly too high, most of all in the magnets Fe and FeSn, at 1.7 and 2.6 times the measured."}, "notes": ["BoltzTraP2 interpolated the bands from 225 irreducible k-points. The sums over the Fermi surface are at 300 K, without spin–orbit coupling. The plasma frequency is Drude's, unscreened. All electrons are taken to have one mean free path λ, which isn't calculated. Correlations that make electrons heavier are left out."], "caution": "Some of these results are doubtful; see the notes after them.", "structure": {"cell": {"a": 3.338, "c": 26.747}, "sites": [["W", "1a", 0, 0, 0], ["Mo", "1b", 0, 0, 0.5], ["Mo", "2h", "1/3", "2/3", 0.2507], ["Te", "2g", 0, 0, 0.1806], ["Te", "2g", 0, 0, 0.3208], ["S", "2h", "1/3", "2/3", 0.0564], ["S", "2h", "1/3", "2/3", 0.4437]], "relaxed_in": "r²SCAN+rVV10", "starting_structure": "a calculated one from the Alexandria database"}, "values": {"plasma_frequency_eV": 0.63, "rms_fermi_velocity_1e5_m_per_s": 1.81, "resistivity_times_mean_free_path_1e-16_ohm_m2": 253, "lowest_plasma_frequency_eV": 0.01, "highest_plasma_frequency_eV": 0.77, "resistivity_times_mean_free_path_along_best_axis_1e-16_ohm_m2": 169, "resistivity_times_mean_free_path_along_worst_axis_1e-16_ohm_m2": null}, "ground_state": {"method": "r²SCAN+rVV10", "program": "dft", "energy_above_hull_meV_per_atom": 87, "magnetic_order": "none"}, "notes_on_the_results": {"notes": ["The plasma frequency is 0.77 eV in the ab plane and 0.01 along c, with a root mean square of 0.63. On their own k-mesh, these sums have 0.098 states per eV and atom at the Fermi level.", "The resistivity times λ is 169 × 10⁻¹⁶ Ω m² in the ab plane and over 100000 along c, with a harmonic mean of 253. A product of over 999 isn't given as a value, since it is only rough, and the k-mesh's noise can make it far too low.", "A plasma frequency under 0.2 eV may be mostly the k-mesh's noise.", "In this method it has few carriers, whose number rests on a slight overlap of the bands, so these figures are only rough.", "The remaining notes are on the crystal's structure and ground state.", "The ground state's bands, in r²SCAN+rVV10, touch or overlap only slightly, and that functional can close a real gap.", "Spin–orbit coupling takes the ground state's density of states at the Fermi level from 0.10 to 0.12 per eV per atom."]}, "run_times": {"this_property": ["r²SCAN+rVV10 single point with band energies, 5 runs (12 atoms, 288 k-points): from 13 s (bands at 48 k-points) to 44 s (bands at 320 k-points) on 16 vCPUs (AMD EPYC), summing to 2.4 min.", "BoltzTraP2, band interpolation and Boltzmann transport, 3 runs (12 atoms, 4 bands): from 2 s (48 irreducible k-points) to 3 s (88 irreducible k-points) on 4 vCPUs (Intel Xeon), summing to 7 s.", "Together these used 38 vCPU-minutes."]}}